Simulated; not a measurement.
{"formula": "Cu2Te3", "space_group": "C2/m", "property": "relaxed structure and formation energy", "method": {"name": "r²SCAN+rVV10", "program": "dft", "known_error": "On layered crystals in our tests, it missed measured formation enthalpies by 0.08 eV per atom and volumes by 1.9% on average. Its competing phases and elements may have used any of our builds. Put on one zero, their energies agreed within 0.13 meV per atom in nine of ten, but about one magnetic run in fifty ended in another state."}, "notes": ["A learned potential took the relaxation's first steps, and DFT finished it. No distortion of lower symmetry was looked for, except any that an order of spins or orbitals brings, so the crystal may be unstable against one.", "The values with spin–orbit coupling rest on a further run, with no atom moved. All the others leave it out.", "The hull is built from a list of measured and predicted phases of these elements, in the same method. Most of those were relaxed by a learned potential and then loosely by DFT, which in a few left the potential's cell as it was.", "In our tests the cohesive energies of 22 transition metals missed by 0.4 eV per atom on average, and a compound carries its elements' errors in proportion.", "The states at the Fermi level are averaged over about 0.1 eV.", "A label such as Cu1 counts that element's sites, in the structure's order.", "The formation energy is relative to fcc Cu and trigonal Te.", "Our list of phases has no other structure of this formula, so none was compared."], "values": {"formation_energy_eV_per_atom": -0.001, "energy_above_hull_meV_per_atom": 54, "cohesive_energy_eV_per_atom": 3.16, "band_gap_eV": 0.0, "states_at_fermi_level_per_eV_per_atom": 0.38, "unenhanced_sommerfeld_coefficient_mJ_per_K2_per_mol_of_atoms": 0.89, "density_g_per_cm3": 7.39, "volume_Å3_per_atom": 22.93, "magnetic_order": "none", "formation_energy_with_spin_orbit_eV_per_atom": 0.002, "band_gap_with_spin_orbit_eV": 0.0, "states_at_fermi_level_with_spin_orbit_per_eV_per_atom": 0.38, "dimensions_of_bonding": 2, "is_polar": false, "nearest_neighbours_Å": {"Cu–Cu": 2.36, "Cu–Te": 2.5}, "neighbours": {"Cu1": "6 Te at 2.55 to 2.92 Å [CuTe₆ octahedron, uneven bonds, angles 78 to 103°]", "Cu2": "3 Cu (1 at 2.36 and 2 at 2.66 Å) and 5 Te (1 at 2.50, 2 at 2.71 and 2 at 2.99 Å)", "Te1": "3 Cu (1 at 2.55 and 2 at 2.75 Å)", "Te2": "3 Cu (1 at 2.57 and 2 at 2.92 Å) and 2 Te at 3.02 Å", "Te3": "5 Cu (1 at 2.50, 2 at 2.71 and 2 at 2.99 Å)"}, "lowest_mixture_of_other_formulas": [{"formula": "CuTe", "space_group": "Pmmn", "share_of_atoms": 0.8, "formation_energy_eV_per_atom": -0.069, "structure_is_from": "the Materials Project"}, {"formula": "Te", "share_of_atoms": 0.2}], "energy_above_that_mixture_meV_per_atom": 54}, "structure": {"cell": {"a": 7.321, "b": 3.924, "c": 16.099, "beta": 97.47}, "sites": [["Cu", "4i", 0.0519, 0, 0.1628], ["Cu", "4i", 0.1384, 0, 0.4696], ["Te", "4i", 0.2279, 0, 0.758], ["Te", "4i", 0.3113, 0, 0.0692], ["Te", "4i", 0.4181, 0, 0.396]], "relaxed_in": "r²SCAN+rVV10", "before_relaxation": {"source": "a calculated one from the Alexandria database", "space_group": "C2/m", "cell": {"a": 7.459, "b": 3.964, "c": 16.181, "beta": 97.45}, "sites": [["Cu", "4i", 0.0527, 0, 0.1629], ["Cu", "4i", 0.1388, 0, 0.4696], ["Te", "4i", 0.2263, 0, 0.7584], ["Te", "4i", 0.3106, 0, 0.0689], ["Te", "4i", 0.417, 0, 0.3956]]}}, "notes_on_the_results": {"notes": ["Through its 6 Te, Cu1 shares edges with 6 Cu. Through its 5 Te, Cu2 shares a face with 1 Cu, edges with 6 Cu, and corners with 4 Cu (Cu–Te–Cu 106°).", "The strongest bonds, judged by their lengths, form layers, and the shortest contact between those is Te–Te at 3.23 Å.", "No lower state came from starting with parallel spins."]}, "run_times": {"relaxation_and_ground_state": ["The learned potential PET-MAD, first guess at the structure, which DFT may not use (10 atoms): 14 s on 4 vCPUs (Intel Xeon).", "r²SCAN+rVV10 single point, 2 runs (10 atoms): 10 s (36 k-points, spin-polarised) and 16 s (162 k-points, light settings) on 4 vCPUs (AMD EPYC).", "r²SCAN+rVV10 single point, 2 runs (10 atoms, 162 k-points, spin-polarised, light settings): 10 to 12 s each on 16 vCPUs (AMD EPYC).", "r²SCAN+rVV10 relaxation (10 atoms, 200 k-points, 10 steps): 29 s on 16 vCPUs (AMD EPYC).", "r²SCAN+rVV10 relaxation (10 atoms, 441 k-points, 5 steps): 4 s on one H100 GPU.", "r²SCAN+rVV10 single point with band energies (10 atoms, 200 k-points, bands at 294 k-points): 18 s on 16 vCPUs (AMD EPYC).", "r²SCAN+rVV10 single point with density of states (10 atoms, 96 k-points, 768-point k-mesh for the density of states): 16 s on 16 vCPUs (AMD EPYC).", "r²SCAN+rVV10+SOC single point with density of states (10 atoms, 96 k-points, 768-point k-mesh for the density of states): 4 s on one H100 GPU.", "Together these used 25 vCPU-minutes and 8 s of an H100."]}}